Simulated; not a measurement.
{"formula": "Rb2LiVSe4", "space_group": "Fddd", "property": "relaxed structure and formation energy", "method": {"name": "r²SCAN+rVV10", "program": "dft"}, "notes": ["A learned potential took the relaxation's first steps, and DFT finished it. No distortion of lower symmetry was looked for, except any that an order of spins or orbitals brings, so the crystal may be unstable against one.", "The hull is built from a list of measured and predicted phases of these elements, in the same method. Most of those were relaxed by a learned potential and then loosely by DFT, which in a few left the potential's cell as it was.", "In our tests the cohesive energies of 22 transition metals missed by 0.4 eV per atom on average, and a compound carries its elements' errors in proportion.", "The formation energy is relative to bcc Rb, bcc Li, bcc V and trigonal Se.", "The gap in r²SCAN+rVV10 is typically 20 to 30% too narrow, by our tests."], "structure": {"origin_choice": 2, "cell": {"a": 6.037, "b": 13.368, "c": 23.784}, "sites": [["Rb", "16g", 0.125, 0.125, 0.4453], ["Li", "8a", 0.125, 0.125, 0.125], ["V", "8b", 0.125, 0.125, 0.625], ["Se", "32h", 0.0945, 0.277, 0.9302]], "relaxed_in": "r²SCAN+rVV10", "before_relaxation": {"source": "a calculated one, made by putting other elements into a structure from the Materials Project or the Crystallography Open Database and relaxing it with the learned potential PET-OMat", "space_group": "Fddd", "origin_choice": 2, "cell": {"a": 6.098, "b": 13.91, "c": 24.499}, "sites": [["Rb", "16g", 0.125, 0.125, 0.4463], ["Li", "8a", 0.125, 0.125, 0.125], ["V", "8b", 0.125, 0.125, 0.625], ["Se", "32h", 0.0931, 0.2792, 0.9288]]}}, "values": {"formation_energy_eV_per_atom": -1.24, "energy_above_hull_meV_per_atom": 0, "cohesive_energy_eV_per_atom": 3.62, "band_gap_eV": 1.36, "gap_is_direct": true, "least_direct_gap_eV": 1.36, "density_g_per_cm3": 3.77, "volume_Å3_per_atom": 29.99, "magnetic_order": "none", "dimensions_of_bonding": 3, "is_polar": false, "nearest_neighbours_Å": {"V–Se": 2.28, "Li–Se": 2.51, "Rb–Se": 3.5}, "neighbours": {"Rb": "8 Se at 3.50 to 3.81 Å", "Li": "4 Se at 2.51 Å [LiSe₄ tetrahedron, angles 95 to 117°]", "V": "4 Se at 2.28 Å [VSe₄ tetrahedron]", "Se": "1 V at 2.28 Å, 1 Li at 2.51 Å and 4 Rb at 3.50 to 3.81 Å"}, "shortest_distances_of_other_pairs_Å": {"Li–V": 3.02}, "lowest_mixture_of_other_formulas": [{"formula": "Rb3VSe4", "space_group": "Pnma", "share_of_atoms": 0.646, "formation_energy_eV_per_atom": -1.274, "structure_is_from": "Alexandria"}, {"formula": "Li2Se", "space_group": "Fm-3m", "share_of_atoms": 0.156, "formation_energy_eV_per_atom": -1.42, "structure_is_from": "the Materials Project"}, {"formula": "LiV2Se4", "space_group": "C2/m", "share_of_atoms": 0.146, "formation_energy_eV_per_atom": -1.047, "structure_is_by_analogy": true}, {"formula": "Rb3VSe16", "space_group": "Fd-3", "share_of_atoms": 0.052, "formation_energy_eV_per_atom": -0.521, "structure_is_by_analogy": true}], "energy_above_that_mixture_meV_per_atom": -16}, "notes_on_the_results": {"notes": ["Through its 4 Se, Li shares edges with 2 V. Through its 4 Se, V shares edges with 2 Li. That count leaves out Rb.", "Another structure of this formula, one from Alexandria in space group Fddd too but with its atoms arranged differently, lies 28 meV per atom above the crystal.", "No moments survive from a start with parallel spins.", "The band gap is direct, at Γ."], "on_the_method": {"known_error": "On compounds with a large volume per atom in our tests, it missed measured formation enthalpies by 0.06 eV per atom and volumes by 1.7% on average. Its competing phases and elements may have used any of our builds. Put on one zero, their energies agreed within 0.13 meV per atom in nine of ten, but about one magnetic run in fifty ended in another state."}}, "run_times": {"relaxation_and_ground_state": ["The learned potential PET-OMat, first guess at the structure, which DFT may not use (16 atoms): 8 s on 4 vCPUs (Intel Xeon).", "r²SCAN+rVV10 single point (16 atoms, 20 k-points, spin-polarised): 19 s on 4 vCPUs (AMD EPYC).", "r²SCAN+rVV10 single point (16 atoms, 96 k-points): 16 s on 16 vCPUs (Intel Xeon).", "r²SCAN+rVV10 relaxation (16 atoms, 20 k-points, 7 steps): 12 s on 16 vCPUs (Intel Xeon).", "r²SCAN+rVV10 single point with band energies (16 atoms, 20 k-points, bands at 45 k-points): 11 s on 16 vCPUs (Intel Xeon).", "r²SCAN+rVV10 single point with band energies (16 atoms, 20 k-points, bands at 4 k-points): 15 s on 4 vCPUs (Intel Xeon).", "Together these used 13 vCPU-minutes."]}}